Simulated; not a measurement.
{"formula": "ScAu", "space_group": "Pm-3m", "property": "an error bar on a formation energy", "method": {"name": "BEEF-vdW's ensemble, starting from the crystal as relaxed in r²SCAN", "program": "VASP 6.6.1", "settings": {"compare": "elements"}, "run_in": "BEEF-vdW", "as_run": ["Energies in BEEF-vdW, by VASP. Each spread is one standard deviation over its ensemble of functionals, with the structures and densities held.", "The crystal was relaxed again in BEEF-vdW, without spin, as its ground state had no moments, and its volume grew by 3.6%."], "by_quantity": ["formation energy: BEEF-vdW, with its ensemble's spread"], "in_general": "The crystal, its elements and competing phases are relaxed in BEEF-vdW, which has an ensemble of variants (Wellendorff et al., 2012). All variants are GGAs with the same dispersion, so their spread misses shared errors. Of our 124 nonmagnetic compounds, 65% had a measured enthalpy within one spread. BEEF-vdW's formation enthalpies averaged 0.18 eV per atom too shallow for insulators, 0.12 for carbides, nitrides and borides, and about right for intermetallics. VASP gives the energies, their parts, forces and stresses, and ASE makes the ensemble's members from the parts. Our own scripts step the structures to their minima, take differences between phases, and work out the members' spread and shares."}, "notes": ["Energies in BEEF-vdW, by VASP. Each spread is one standard deviation over its ensemble of functionals, with the structures and densities held.", "It wasn't set against any competing phase."], "structure": {"cell": {"a": 3.384}, "sites": [["Sc", "1a", 0, 0, 0], ["Au", "1b", 0.5, 0.5, 0.5]], "relaxed_in": "r²SCAN", "starting_structure": "a measured one from the Crystallography Open Database"}, "values": {"formation_energy_in_BEEF-vdW_in_eV_per_atom": -0.755, "spread_of_the_formation_energy_over_BEEF-vdW's_ensemble_in_eV_per_atom": 0.158}, "notes_on_the_results": {"notes": ["The crystal was relaxed again in BEEF-vdW, without spin, as its ground state had no moments, and its volume grew by 3.6%.", "Formation energy: −0.755 eV per atom, with a spread of 0.158, from hcp Sc (space group P6_3/mmc, ferromagnetic in BEEF-vdW, unlike the real metal) and fcc Au (space group Fm-3m)."], "on_the_method": {"uncertainty_of_the_calculation": {"formation energy": "0.16 eV per atom"}}}, "run_times": {"this_calculation": ["VASP, BEEF-vdW single point (2 atoms, 128 k-points, light settings): 20 s on 16 vCPUs (AMD EPYC).", "The learned potential PET-OMat, finite-difference Hessian to precondition DFT's relaxation, 2 runs (2 atoms): 6 to 9 s each on 4 vCPUs (AMD EPYC).", "VASP, BEEF-vdW relaxation, 2 runs (2 atoms, 3 steps): 36 s (1,372 k-points) and 42 s (2,916 k-points) on 16 vCPUs (Intel Xeon).", "VASP, BEEF-vdW single point with its error ensemble, 3 runs: from 13 s (1 atom, 18×18×18 k-mesh) to 95 s (2 atoms, 2,560 k-points, spin-polarised) on 16 vCPUs (AMD EPYC), summing to 2.3 min.", "Together these used 64 vCPU-minutes."]}}